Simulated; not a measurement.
{"formula": "C20H12CuN2O4", "space_group": "C2/c", "property": "effective masses", "method": {"name": "r²SCAN+rVV10 without spin–orbit coupling or phonons, as the bare bands' conductivity masses, averaged over each edge's carriers at 300 K", "program": "The DFT code and BoltzTraP2 26.3.1"}, "notes": ["The layers lie in the ab plane.", "A carrier's mass is the harmonic mean over directions.", "The distance to the next band is the least at one k-point, among the states within 0.1 eV of the edge.", "A density-of-states mass is that of one band with both spins which would hold as many carriers.", "The moments are held in their order, which a real crystal may have lost at 300 K. Another order, even of nearly the same energy, can halve or double a heavy mass.", "Values are capped at 50 mₑ. A heavier mass is only rough, and the interpolation's noise can make it far too light.", "Coordinates of k are in the reciprocal axes of the conventional cell.", "The remaining notes are on the crystal's structure and ground state.", "r²SCAN binds monovalent Cu in oxides too weakly against divalent Cu and the metal, by about 0.1 eV for each Cu atom in our test against measurement. So it makes Cu₂O unstable against CuO and Cu, though the real one is stable.", "Without a U, the gap in r²SCAN+rVV10 of a compound with moments on an open d shell can be several times too narrow.", "r²SCAN+rVV10 can choose the wrong magnetic order, or give one to a crystal that really has none."], "caution": "Some of these results are doubtful; see the notes after them.", "structure": {"cell": {"a": 13.092, "b": 11.524, "c": 12.188, "beta": 111.05}, "sites": [["N", "8f", 0.0955, 0.2374, 0.2201], ["H", "8f", 0.0136, 0.3376, 0.6622], ["H", "8f", 0.0208, 0.3564, 0.4651], ["H", "8f", 0.1076, 0.1879, 0.7978], ["H", "8f", 0.157, 0.1935, 0.3954], ["H", "8f", 0.2249, 0.0646, 0.9586], ["H", "8f", 0.206, 0.4442, 0.6253], ["Cu", "4e", 0, 0.3568, 0.25], ["C", "8f", 0.0321, 0.2921, 0.0175], ["C", "8f", 0.0359, 0.2802, 0.907], ["C", "8f", 0.0991, 0.2222, 0.1105], ["C", "8f", 0.1049, 0.1967, 0.8853], ["C", "8f", 0.1621, 0.1775, 0.3098], ["C", "8f", 0.1706, 0.1274, 0.9741], ["C", "8f", 0.1707, 0.1386, 0.0896], ["C", "8f", 0.175, 0.4892, 0.3203], ["C", "8f", 0.2382, 0.0985, 0.2975], ["C", "8f", 0.2423, 0.0766, 0.188], ["O", "8f", 0.0928, 0.4774, 0.2242], ["O", "8f", 0.1881, 0.4336, 0.4114]], "relaxed_in": "r²SCAN+rVV10", "starting_structure": "a measured one from the Crystallography Open Database"}, "values": {"electron_mass_mₑ": 13, "electron_masses_by_direction_mₑ": {"along a": 8.5, "along b": 11, "normal to the ab plane": "over 50"}, "electron_mass_within_layers_mₑ": 9.6, "electron_density_of_states_mass_mₑ": 5.1, "effective_density_of_conduction_states_at_300_K_per_cm3": 2.9e+20, "conduction_bottom_at": "Γ", "distance_to_the_next_conduction_band_of_its_spin_eV": 0.0, "distance_to_the_conduction_bottom_of_the_other_spin_eV": 0.28, "hole_mass_mₑ": "over 50", "hole_masses_by_direction_mₑ": {"at 4° from [101]": 46, "along [10−1]": "over 50", "along b": "over 50"}, "hole_mass_within_layers_mₑ": "over 50", "hole_density_of_states_mass_mₑ": 11, "effective_density_of_valence_states_at_300_K_per_cm3": 9.1e+20, "valence_top_at": "zone-boundary point k = (1, 0, 0)", "distance_to_the_next_valence_band_of_its_spin_eV": 0.0, "distance_to_the_valence_top_of_the_other_spin_eV": 0.55}, "ground_state": {"method": "r²SCAN+rVV10", "program": "dft", "energy_above_hull_meV_per_atom": 228, "magnetic_order": "ferromagnetic", "kind_of_order_is_decided_in_this_method": false}, "notes_on_the_results": {"notes": ["Electrons, whose edge lies at Γ: 8.46 mₑ along a, 11.0 along b and 67 normal to the ab plane, with a harmonic mean of 13.4. Within the layers the mass runs from 8.46 mₑ along a to 11.0 along b, with a harmonic mean of 9.58. Their density-of-states mass, that of one band with both spins which would hold as many carriers as all their valleys do, is 5.13 mₑ. At the edge's own wavevector, the next band of its spin lies 0.05 eV higher. Among the states within 0.1 eV of the edge, that vertical distance falls to zero. The other spin's edge lies about 0.28 eV higher.", "Holes, whose edge lies at the zone-boundary point k = (1, 0, 0): 46.3 mₑ at 4° from [101], 94 along [10−1] and 290 along b, with a harmonic mean of 84. Within the layers the mass runs from 71 mₑ along a to 290 along b, with a harmonic mean of 110. Their density-of-states mass, that of one band with both spins which would hold as many carriers as all their valleys do, is 10.9 mₑ. At the edge's own wavevector, the next band of its spin lies 0.05 eV lower. Among the states within 0.1 eV of the edge, that vertical distance falls to zero. The other spin's edge lies about 0.55 eV lower.", "HSE06 puts the valence top at Γ, so the holes' masses may differ from these.", "HSE06 puts the conduction bottom in the other spin, so the electrons' masses may differ from these.", "The gap of these bands, 1.72 eV, is well under HSE06's, 3.44, but HSE06 can overstate the gaps of such compounds, so either may be the nearer.", "The interpolation failed our checks on a uniform k-mesh of 64 points, so these masses are from one of 175, with any finer points near the band edges.", "The remaining notes are on the crystal's structure and ground state.", "The crystal's relaxation moved far from the starting structure.", "Its cell's c ends 8% shorter than in the measured structure from which it began. The calculation leaves out thermal and zero-point expansion.", "The magnetic order is undecided, since the lowest states are too close to rank with confidence."], "on_the_method": {"known_error": "We have no test on magnets or on bands as narrow as its electrons' and holes', whose masses depend strongly on the functional, and whose real carriers often hop as small polarons."}}, "run_times": {"this_property": ["r²SCAN+rVV10 single point with band energies, 10 runs (78 atoms, 48 k-points, spin-polarised): from 35 s (bands at 1 k-point) to 4.2 min (bands at 320 k-points) on 16 vCPUs (AMD EPYC), summing to 23 min.", "BoltzTraP2, band interpolation and Boltzmann transport, 2 runs (78 atoms, 11 bands): 4 s (94 irreducible k-points) and 4 s (324 irreducible k-points) on 4 vCPUs (AMD EPYC).", "Together these used 6.2 vCPU-hours."]}}